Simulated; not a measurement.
{"formula": "Cr2MnFe", "space_group": "F-43m", "property": "orbital make-up of the electronic states", "method": {"name": "r²SCAN, with Löwdin's projections of the states", "program": "our DFT code", "known_error": "In our tests on 61 crystals, our DFT code and VASP agreed within 0.05 eV on a centre and 1 point on a share nine times in ten, but another choice of orbitals often changes a share by 10 to 60% of itself, and typically moves a centre by 0.1 eV, or by 0.3 for an early metal's d and 0.7 for a metal's p."}, "notes": ["Our DFT code projects the states on free atoms' orbitals, made orthogonal by Löwdin's method, and our own script averages over energy, so counts and shares are approximate.", "A shell's centre is the mean energy of the middle 80% of its filled states, over all its element's atoms, and its marks are the means around their 10% and 90% points. Its count includes its share of the bonds, so a formally empty shell has one too.", "Energies are from the Fermi level, and states are counted down to −12 eV, or −17 for Cr 3d. A shell may have gaps between its marks, so its centre is a mean and needn't be a level. Weight in a distant band can pull a mark far out, and the centre too.", "Densities of states are of both spins, and are converged to about 5%, except beside narrow peaks and in dips. Those at the Fermi level are averaged over about 0.1 eV, so beside a steep edge they take in its tail.", "The rest of the states lies in shells that aren't named, such as most elements' outer s, or in no orbital, as between the atoms. Most metals' empty p shells aren't projected on, so their neighbours' counts and shares take in part of that weight.", "The remaining notes are on the crystal's structure and ground state.", "r²SCAN puts the magnetic metals Cr, Fe and Co too low in energy beside many of their compounds, so one that has been made can seem unstable, most of all where that element is among its competing phases.", "r²SCAN can give a metal moments that are too large, or that the real one lacks, and can choose the wrong order.", "r²SCAN's large moments on Cr made several metals' volumes over 5% too large in our tests."], "structure": {"cell": {"a": 5.859}, "sites": [["Cr", "4a", 0, 0, 0], ["Cr", "4c", 0.25, 0.25, 0.25], ["Mn", "4b", 0.5, 0.5, 0.5], ["Fe", "4d", 0.75, 0.75, 0.75]], "relaxed_in": "r²SCAN", "starting_structure": "a calculated one from the Open Quantum Materials Database"}, "values": {"filled_shells": {"Cr 3d": {"electrons_per_atom": 5.1, "centre_eV": -2.56, "lower_mark_eV": -4.2, "upper_mark_eV": -1.1}, "Mn 3d": {"electrons_per_atom": 5.6, "centre_eV": -3.09, "lower_mark_eV": -4.5, "upper_mark_eV": -1.3}, "Fe 3d": {"electrons_per_atom": 6.9, "centre_eV": -2.17, "lower_mark_eV": -3.9, "upper_mark_eV": -0.8}}, "states_at_the_fermi_level_per_eV_per_atom": 0.74, "mean_states_per_eV_per_atom_in_ranges_from_the_fermi_level": {"−1.5 to 0 eV": 0.8, "−0.3 to 0 eV": 0.76, "0 to 0.3 eV": 0.87, "0 to 1.5 eV": 1.1}, "shares_at_the_fermi_level_percent": {"Fe 3d": 45, "Cr 3d": 38, "Mn 3d": 10, "the rest": 7}, "states_at_the_fermi_level_per_eV_per_atom_of_its_element": {"Cr 3d": 0.56, "Mn 3d": 0.29, "Fe 3d": 1.34}}, "ground_state": {"method": "r²SCAN", "program": "our DFT code", "energy_above_hull_meV_per_atom": 175, "magnetic_order": "ferrimagnetic"}, "notes_on_the_results": {"notes": ["Within 1.5 eV of the Fermi level the density of states, per eV and atom and averaged over about 0.1 eV, is highest (1.84) at +1.35 eV. Within 1.5 eV of the Fermi level it is lowest (0.19) at −0.50 eV."]}, "run_times": {"this_property": ["Our DFT code, r²SCAN single point with density of states (4 atoms, 11×11×11 k-mesh, 19×19×19 k-mesh for the density of states, spin-polarised): 1.9 min on 4 vCPUs (Intel Xeon)."]}}